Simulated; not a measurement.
{"formula": "Ca2ZrSi4O12", "space_group": "P2_1/m", "property": "Seebeck coefficient against doping and temperature", "of": {"carriers": "holes"}, "method": {"name": "Boltzmann equation at a constant relaxation time, on HSE06's bands with spin–orbit coupling, as our own script fitted them to its levels and r²SCAN's", "program": "The DFT code and BoltzTraP2 26.3.1", "known_error": "In our only tests with gaps over 1 eV in r²SCAN, on three oxides and TiCoSb, whose gaps reach 2.2 eV, it fell short of all 14 measured coefficients, typically by a third. Our checks add no k-points between the lines that a note describes, so a value can occasionally be off by several times what they show, above all where many bands cross near an edge, as in a supercell."}, "notes": ["Each mass is that of one parabolic band with as many holes and the same conductivity or Seebeck coefficient.", "The values without an axis are for grains of all orientations side by side. In so low a symmetry the axes are the conductivity's principal ones, which are found anew at each doping and temperature.", "While one sign of carrier conducts, the coefficient depends on how the relaxation time changes with energy, and not on its length. The second set of values has scattering in proportion to the density of states, which in doped crystals missed measurements by more, nearly always falling short, and sometimes had the wrong sign.", "Doping only moves the Fermi level in the static crystal's bands, which is crude at 10²¹ per cm³. Phonon drag and polarons are left out, and whether the crystal can be so doped or so heated isn't calculated.", "The remaining notes are on the crystal's structure and ground state.", "The gap in r²SCAN is typically 20 to 30% too narrow, by our tests."], "caution": "Some of these results are doubtful; see the notes after them.", "values": {"net_doping_per_cm3": [1e+18, 1e+19, 1e+20, 1e+21], "seebeck_coefficient_microvolt_per_K": {"300 K": [692, 494, 297, 111], "600 K": [760, 561, 363, 168], "900 K": [800, 602, 403, 207]}, "seebeck_coefficient_with_scattering_by_density_of_states_microvolt_per_K": {"300 K": [647, 449, 253, 72], "600 K": [720, 522, 324, 130], "900 K": [766, 568, 370, 175]}, "seebeck_coefficient_by_axis_microvolt_per_K": {"best conducting": {"300 K": [693, 495, 298, 113], "600 K": [760, 561, 363, 168], "900 K": [796, 598, 400, 203]}, "second": {"300 K": [707, 509, 310, 108], "600 K": [756, 558, 359, 160], "900 K": [793, 595, 396, 199]}, "third": {"300 K": [null, null, null, null], "600 K": [null, null, null, null], "900 K": [null, null, null, null]}}, "conductivity_over_relaxation_time_1e18_per_ohm_m_s": {"300 K": [0.0064, 0.064, 0.63, 5.5], "600 K": [0.0044, 0.044, 0.44, 3.8], "900 K": [0.0032, 0.032, 0.32, 2.9]}, "conductivity_over_relaxation_time_by_axis_1e18_per_ohm_m_s": {"best conducting": {"300 K": [0.013, 0.13, 1.3, 11], "600 K": [0.0089, 0.089, 0.88, 7.7], "900 K": [0.0064, 0.064, 0.63, 5.7]}, "second": {"300 K": [0.0038, 0.038, 0.38, 3.6], "600 K": [0.0027, 0.027, 0.27, 2.3], "900 K": [0.0019, 0.019, 0.19, 1.7]}, "third": {"300 K": [null, null, null, null], "600 K": [null, null, null, null], "900 K": [null, null, null, null]}}, "fermi_level_below_the_valence_band_top_eV": {"300 K": [-0.15, -0.09, -0.03, 0.06], "600 K": [-0.36, -0.24, -0.12, 0.02], "900 K": [-0.59, -0.41, -0.23, -0.04]}, "conductivity_mass_in_electron_masses": {"300 K": [4.4, 4.4, 4.4, 5.1], "600 K": [6.3, 6.4, 6.4, 7.4], "900 K": [8.8, 8.8, 8.9, 9.9]}, "seebeck_mass_in_electron_masses": {"300 K": [4.7, 4.7, 4.6, 4.1], "600 K": [3.9, 3.9, 3.9, 3.6], "900 K": [3.6, 3.6, 3.6, 3.4]}, "highest_power_factor_over_relaxation_time_1e10_W_per_m_K2_s": {"300 K": 8.1, "600 K": 11, "900 K": 12}, "doping_at_that_power_factor_per_cm3": {"300 K": 5e+20, "600 K": 8e+20, "900 K": 1e+21}, "seebeck_coefficient_at_that_power_factor_microvolt_per_K": {"300 K": 170, "600 K": 187, "900 K": 207}, "gap_of_these_bands_eV": 6.74}, "structure": {"cell": {"a": 5.329, "b": 13.697, "c": 7.416, "beta": 109.05}, "sites": [["Ca", "2a", 0, 0, 0], ["Ca", "2e", 0.1673, 0.25, 0.3132], ["Zr", "2c", 0, 0, 0.5], ["Si", "4f", 0.4315, 0.6401, 0.8846], ["Si", "4f", 0.4338, 0.6381, 0.3199], ["O", "2e", 0.6301, 0.25, 0.6309], ["O", "2e", 0.6943, 0.25, 0.1917], ["O", "4f", 0.209, 0.5667, 0.3437], ["O", "4f", 0.2147, 0.5636, 0.7586], ["O", "4f", 0.2655, 0.1193, 0.5448], ["O", "4f", 0.2744, 0.1327, 0.1201], ["O", "4f", 0.402, 0.6266, 0.0952]], "relaxed_in": "r²SCAN", "starting_structure": "a calculated one from the Materials Project"}, "ground_state": {"method": "r²SCAN", "program": "dft", "energy_above_hull_meV_per_atom": 12, "magnetic_order": "none"}, "notes_on_the_results": {"notes": ["The bands are r²SCAN's, corrected by a fit to HSE06's own levels at 36 k-points. Near the edges the fit misses a point that is left out of it by about 3 meV, on average.", "The bands have a gap of 6.74 eV, against a gap of 5.61 eV in r²SCAN with spin–orbit coupling.", "The sums count the calculated bands' states within 1.2 eV of the band edges, with BoltzTraP2's limit on the Fermi function's argument (fd._FD_XMAX) set to 60. For the second set, our script finds the mean squared velocity at each energy in bins of 0.005 meV, on up to eight randomly shifted k-meshes.", "BoltzTraP2 interpolated the bands from 405 k-points that symmetry leaves distinct, and misses further points near the edges by about 2 meV. The crystal's lattice planes lie up to 13.7 Å apart, so each k-point near a band edge was put on a line of 16 across the zone, at right angles to those planes. As a check, the sums were repeated with lines of half as many, and with a Fourier series that is smoother from one line to the next, each time with other random shifts. That changes the given tables of Seebeck coefficients and conductivities by 2% or less, with a coefficient's size taken as at least 86 μV/K and at most 500. Any that it changes by over 5%, or doesn't give, is null, as is an axis's coefficient wherever its conductivity is. So is any mass or power factor that rests on one, or itself changes by over 10%, or whose best doping isn't settled.", "The highest power factor is sought among the dopings of 10¹⁷ to 10²¹ per cm³ that give the coefficient the carriers' own sign, and leave the Fermi level within 0.5 eV of the gap. At 900 K it is still rising at one of those limits."]}, "run_times": {"this_property": ["r²SCAN+SOC single point with band energies, 6 runs (38 atoms, 20 k-points): from 26 s (bands at 5 k-points) to 78 s (bands at 44 k-points) on 16 vCPUs (AMD EPYC), summing to 5.0 min.", "Gaussian-process model of a hybrid's correction to the bands, 3 runs: 2 s each on 4 vCPUs (AMD EPYC), summing to 6 s.", "HSE06+SOC single point with band energies, 5 runs (38 atoms, 10 k-points, bands at 6 k-points, light settings): 1.9 to 2.3 min each on 32 vCPUs (AMD EPYC), summing to 10 min.", "r²SCAN+SOC single point with band energies, 6 runs (38 atoms, 20 k-points): from 98 s (bands at 54 k-points) to 12 min (bands at 55 k-points) on 16 vCPUs (Intel Xeon), summing to 26 min.", "BoltzTraP2, band interpolation and Boltzmann transport, 3 runs (38 atoms, 27 bands): from 18 s (223 irreducible k-points) to 35 s (405 irreducible k-points) on 4 vCPUs (AMD EPYC), summing to 84 s.", "Together these used 14 vCPU-hours."]}}